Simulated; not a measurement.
{"title": "Diffusion of Ir through Cu, by vacancies", "series": ["Guests in Cu, on the host's site", "Ir in elemental metals, on the host's site"], "method": "Plane-wave PAW DFT in our DFT code, in a neutral periodic cell of the ideal crystal, of fixed size, at 0 K, with no zero-point energy or spin–orbit coupling. The learned potential PET-MAD-S 1.6 proposed starting structures, and gives none of the values. r²SCAN relaxed them with quicker settings: a 2×2×2 k-mesh, a smearing of 0.2 eV, coarser grids, larger cores for a host's late metals, and plane waves that fade out around 390 eV. r²SCAN's energies are single points at those structures, on a 6×6×6 mesh (interpolated from a coarser one) with that cutoff at 570 eV and a search for lower electronic and magnetic states, and are extrapolated from a smearing of 0.1 eV to none. PBEsol, RPBE and optB86b-vdW gave single points on the coarse mesh, with spin only where r²SCAN has moments and with those structures stretched to each one's own lattice, and take r²SCAN's correction for the mesh.", "search": "The potential found 3 forms and tried 25 paths between them. r²SCAN then made 4 relaxations, screened the saddles that could matter by single points, and made 2 climbing-image elastic bands, from bent starts. No saddle's vibrations were calculated. The search allows one vacancy, within 4.6 Å of the guest, and at most one host atom on a wrong site, so it leaves out clusters of vacancies. This is diffusion through the perfect lattice, while in a real film grain boundaries are often much faster.", "definitions": "The migration barrier is the highest saddle of the lowest path found on which the guest can travel without end, over the defect's lowest form. The pair has to travel as a whole, so the vacancy must also get round the guest, or leave it and come back. A binding energy is positive where the two attract. The activation energies are the highest saddle over the lone guest on its site, with and without the cost of making the vacancy, and hold at low temperature while few guests are paired. But where a vacancy costs less than the binding energy, most guests on these sites are paired in equilibrium, so the one with equilibrium vacancies counts from the pair, and equals the migration barrier. Clusters aren't allowed for. A guest that prefers another sort of site has to pay that difference too. A removed host atom joins the host. A relaxation volume is by how much the defect would swell a free crystal, and directions are on the conventional cell's three axes.", "known_errors": "Against measurements, the main method's activation energies were 7% off on average (0.23 eV, and at worst 32% too low, for Pt in Pt) for self-diffusion in 9 metals, and 6% off on average (0.22 eV, and at worst 17% too high, for Al in Zr) for 14 solutes in Ni, W, Ti and Zr. Differences between guests in one host were off by 0.28 eV, which is 74% of their mean size, and 10 of the 11 over 0.3 eV had the right sign. That misses our mark for the differences. The barrier wasn't checked apart from the other terms. In tests, a final mesh 1.6 times as dense moved 9 barriers by 0.01 eV on average (0.4% of their size, and 0.03 eV at most), and 21 vacancies' formation energies by 0.03 eV on average (1.4% of their size, and 0.13 eV at most). Cells of twice the size moved 14 barriers by 0.09 eV on average (3.0% of their size, and 0.39 eV at most), and 12 vacancies' formation energies by 0.07 eV on average (2.3% of their size, and 0.29 eV at most). VASP in our DFT code's place moved 7 barriers by 0.01 eV on average (0.3% of their size, and 0.02 eV at most), and 4 vacancies' formation energies by 0.01 eV on average (0.3% of their size, and 0.02 eV at most). The search can miss a lower path or form. Of 53 routes that a test searched again, twice as hard and with other potentials, 4 ended with a saddle or a resting form over 0.1 eV lower, and 2 with one that much higher, by up to 23% of the barrier. Binding energies are less sure in proportion. The denser mesh moved 7 of them by 0.03 eV on average (9% of their size, and 0.06 eV at most), and the larger cells moved 10 by 0.04 eV (10%, and 0.14 eV at most).", "host": {"name": "Cu", "structure": "face-centred cubic", "space_group": "Fm-3m (225)", "r²SCAN lattice constants, Å": [3.576, 3.576, 3.576], "r²SCAN bulk modulus, GPa": 162, "supercell": "108 sites, at least 10.73 Å from their images"}, "values": {"migration barrier, eV": {"r²SCAN": 1.53, "PBEsol": 1.54, "RPBE": 1.4, "optB86b-vdW": 1.41}, "vacancy's formation energy, eV": {"r²SCAN": 1.16, "PBEsol": 1.25, "RPBE": 0.96, "optB86b-vdW": 1.14}, "activation energy with equilibrium vacancies, eV": {"r²SCAN": 2.65, "PBEsol": 2.77, "RPBE": 2.32, "optB86b-vdW": 2.52}, "binding energy of the lowest pair, eV": {"r²SCAN": 0.04, "PBEsol": 0.03, "RPBE": 0.04, "optB86b-vdW": 0.03}, "activation energy at a fixed concentration of vacancies, eV": {"r²SCAN": 1.49, "PBEsol": 1.52, "RPBE": 1.36, "optB86b-vdW": 1.38}, "r²SCAN binding energy of a pair 4.38 Å apart, eV": 0.01, "the path's highest hop that moves the guest": {"in which": "the guest moves 2.43 Å", "its top over the lowest pair, eV": {"r²SCAN": 1.53, "PBEsol": 1.54, "RPBE": 1.4, "optB86b-vdW": 1.41}}, "directions": "That barrier is for travel in all three dimensions.", "agreement": "r²SCAN, PBEsol, RPBE and optB86b-vdW put the migration barrier from 1.40 to 1.54 eV, a spread of 9% of r²SCAN's value."}, "rates": {"about": "Each is log₁₀ of a rate in s⁻¹, as ν exp(−E/kT) with that functional's energy. ν is 2.4 THz, the frequency in a sine-shaped well of the limiting hop's r²SCAN height, length and mass. That leaves out the entropy and the number of equivalent hops, which can add two or more decades, and an error of 0.1 eV is 0.75 decades at 400 °C.", "one pair's passages over the highest saddle": {"100 °C": {"r²SCAN": -8.3, "PBEsol": -8.5, "RPBE": -6.5, "optB86b-vdW": -6.7}, "400 °C": {"r²SCAN": 0.9, "PBEsol": 0.8, "RPBE": 1.9, "optB86b-vdW": 1.8}, "800 °C": {"r²SCAN": 5.2, "PBEsol": 5.1, "RPBE": 5.8, "optB86b-vdW": 5.8}}, "one guest atom's, with equilibrium vacancies": {"100 °C": {"r²SCAN": -23.4, "PBEsol": -25.0, "RPBE": -19.0, "optB86b-vdW": -21.7}, "400 °C": {"r²SCAN": -7.5, "PBEsol": -8.3, "RPBE": -5.0, "optB86b-vdW": -6.5}, "800 °C": {"r²SCAN": -0.1, "PBEsol": -0.6, "RPBE": 1.5, "optB86b-vdW": 0.5}}}, "the lowest form, in r²SCAN": {"form": "The guest is on a site of Cu, 0.01 Å from its centre. Empty site: Cu (3.6 Å from the guest).", "guest's nearest atoms' distances, Å": {"Cu": [2.55, 2.55, 2.55, 2.55, 2.56, 2.56, 2.56, 2.56, 2.57, 2.57, 2.57, 2.57]}, "guest's Bader charge, e": -0.68, "guest's Bader volume, Å³": 17.2, "guest's moment, μB": 0.0, "relaxation volume, Å³": 0.3, "atoms around the guest (x y z from it, Å)": "Cu 0.00 1.79 1.82; Cu 1.79 0.00 1.82; Cu -1.79 0.00 1.82; Cu 0.00 -1.79 1.82; Cu -1.81 1.81 -0.01; Cu 1.81 1.81 -0.01; Cu 1.81 -1.81 -0.01; Cu -1.81 -1.81 -0.01; Cu 0.00 1.81 -1.82; Cu -1.81 0.00 -1.82; Cu 1.81 0.00 -1.82; Cu 0.00 -1.81 -1.82"}, "the highest saddle, in r²SCAN": {"on a hop in which": "the guest moves 2.43 Å", "guest's nearest atoms' distances, Å": {"Cu": [2.41, 2.41, 2.42, 2.42, 2.71, 2.71, 2.72, 2.72]}, "guest's Bader charge, e": -0.52, "guest's Bader volume, Å³": 20.0, "guest's moment, μB": 0.0, "relaxation volume, Å³": 0.4, "atoms around the guest (x y z from it, Å)": "Cu -0.94 -2.01 0.94; Cu -0.94 2.01 0.94; Cu 0.95 2.01 -0.95; Cu 0.95 -2.01 -0.95; Cu -2.58 0.00 0.85; Cu -0.84 0.00 2.58; Cu 2.59 0.00 -0.86; Cu 0.85 0.00 -2.59; Cu -2.62 1.78 -0.88; Cu -2.62 -1.78 -0.88; Cu 0.89 1.78 2.62; Cu 0.89 -1.78 2.62; Cu 2.64 1.78 0.87; Cu 2.64 -1.78 0.87; Cu -0.87 1.78 -2.64; Cu -0.87 -1.79 -2.64"}, "path": {"about": "Energies here are r²SCAN's with the quicker settings, over form A, which is the lowest with the final ones. These hops can be repeated without end, and each round advances the guest by 1.79 Å along [1 0 0] on average.", "forms": {"A": {"energy, eV": 0.0, "form": "The guest is on a site of Cu, 0.01 Å from its centre. Empty site: Cu (3.6 Å from the guest)."}, "B": {"energy, eV": 0.11, "form": "The guest is on a site of Cu, 0.05 Å from its centre. Empty site: Cu (2.5 Å from the guest)."}}, "hops": [{"from": "A", "to": "B", "in which": "an atom of Cu moves 2.47 Å", "top, eV": 0.82}, {"from": "B", "to": "B", "in which": "the guest moves 2.43 Å", "top, eV": 1.45}, {"from": "B", "to": "A", "in which": "an atom of Cu moves 2.47 Å", "top, eV": 0.82}]}, "run_times": ["r²SCAN relaxation of the perfect supercell, in our DFT code (108 atoms): 44 s on 16 vCPUs (AMD EPYC).", "r²SCAN single points at the full cutoff, on the fine mesh with a search for lower electronic states, and on the coarse mesh, in our DFT code, 6 runs (107 to 108 atoms): 796 to 2,371 s each on 32 vCPUs (AMD EPYC, Intel Xeon).", "single points in PBEsol, RPBE, optB86b-vdW, in our DFT code, 4 runs (107 to 108 atoms): 204 to 886 s each on 8 vCPUs (AMD EPYC, Intel Xeon).", "relaxations of a reference crystal or molecule in each functional, in our DFT code, 4 runs (1 atoms): 6 to 18 s each on 8 vCPUs (AMD EPYC).", "a search for forms and paths with the learned potential PET-MAD-S 1.6, which only proposes structures (107 atoms): 526 s on 8 vCPUs (AMD EPYC).", "a stretch of the search for the lowest path, which is many r²SCAN relaxations and elastic bands, in our DFT code (107 atoms): 729 s on 16 vCPUs (Intel Xeon).", "a search for single sites' forms with the learned potential PET-MAD-S 1.6, which only proposes structures, 2 runs (107 to 108 atoms): 103 to 131 s each on 4 vCPUs (AMD EPYC).", "r²SCAN relaxations of one site, in our DFT code, 2 runs (107 to 108 atoms): 48 to 409 s each on 8 vCPUs (AMD EPYC, Intel Xeon)."]}